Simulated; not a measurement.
{"series": "the vacancy at site 107 in a stack of amorphous HfO₂ on amorphous Al₂O₃, and in stacks made from the same glass, by the share of Zr among Hf and Zr", "what_changes": "the share of Zr among Hf and Zr, and with it the glass's own bonds and built-in field, as it rearranged when its cations were replaced. So a change between members is partly an accident of this small cell, and needn't have the sign of the mean over a film", "about": "These values are gathered from the members' own records, and the series may have further members that aren't given here. A pair of members is compared in the methods that have both. The methods disagree on it if two put it in opposite orders, each by more than any stated margin, and it's otherwise too close to tell if one is within that margin. Signs are counted likewise. A percentage is null where the mean size is within the margin. Agreement between methods doesn't show that they're right.", "quantities": [{"quantity": "the level +2/+1, in eV over the valence edge that each member names", "methods_and_checks": ["Plane-wave PAW DFT, with waves that fade out about a cutoff of 510 eV and end at 561, the one k-point (¼, ¼, ¼) and 0.01 eV of Gaussian smearing. The meta-GGA r²SCAN and the screened hybrid HSE06 each relaxed all the atoms, at a fixed lattice. Each cell is a periodic stack of 200 to 350 atoms or so, and a charge's images are corrected for in a model of layered dielectrics. Each charge has the lowest form that a search found near that site with the charge kept at the defect. Where a level lies outside the stack's gap, one of its charges is only metastable, and may lie several eV over a form that gives its carrier to the bands. A layer's band edges are calculated apart, in the same functional on a k-mesh, and lined up by the potential at its inner atoms. They are the bulk material's, and lack a thin layer's confinement, though a monolayer's are those of the lone sheet. A crystal's have r²SCAN's shift from spin–orbit coupling, which nothing else has, and a glass's lie in the tails of its bands. Against 10 measured levels of dangling bonds at Si and SiC under SiO₂, HSE06 was 0.58 eV off on average (28% of the gap). That failed our check, as it did no better between like cases than predicting no change. On Si its +1/0 levels were on average 0.31 eV too low (28%), and its 0/−1 levels 0.13 eV too high (12%). On SiC those of a C adatom over a second-layer C, which may not be the measured centre, were 2.01 eV too high (62%). Against 46 measured levels of main-group defects in bulk crystals, placed in the middle of such stacks' channels, HSE06 gave a value for 43, and was 0.13 eV off on average (7% of the gap). That missed our marks, but beat predicting no change between like cases. Against 24 measured levels of transition metals placed likewise, HSE06 was 0.18 eV off on average (13% of the gap). That passed our check. Against 9 measured levels in insulators, which are less surely assigned, HSE06 gave a value for 7, and was 0.54 eV off on average (8% of the insulator's calculated gap), mostly too low. That missed our marks, but beat predicting no change between like cases. Against 36 measured valence offsets at insulators, HSE06 was 0.73 eV off on average (36% of their size), mostly too low. That missed our marks, but beat predicting no change between like cases. HSE06's isotropic hyperfine couplings were a median of 22% from 9 measured ones. That missed our marks, but beat predicting no change between like cases. No vacancy was annealed. An ionic glass can close up around an ionised one, so charge +2 may reach lower forms, which would raise its levels. In two bulk cells of amorphous IGZO, anneals gained 0.5 to 0.9 eV, though much of that may have been the glass's own ageing."], "members": [{"member": "0%: a vacancy of O, 3.0 Å into the amorphous Al₂O₃ from interface 1, amorphous HfO₂ under amorphous Al₂O₃ (at O107, which was bonded to three Al), from the valence edge of amorphous HfO₂", "note": "In HSE06 these two charges are never the lowest together. A cell of twice the area moves HSE06's energy of charge +1 by -0.20 eV, so the values aren't converged to better than that.", "HSE06": 4.73, "HISS": 5.38, "TASK": 4.37, "r²SCAN": 3.83}, {"member": "100%: a vacancy of O, 3.0 Å into the amorphous Al₂O₃ from interface 1, amorphous ZrO₂ under amorphous Al₂O₃ (at O107, which was bonded to three Al), from the valence edge of amorphous ZrO₂", "note": "In HSE06 these two charges are never the lowest together. In a cell of twice the area, charge +2 relaxed to other bonds, which is part of its change there.", "HSE06": 4.79, "HISS": 5.46, "TASK": 4.24, "r²SCAN": 3.9}], "agreement": {"margin": 0.05, "HISS against HSE06": {"on_each_member's_sign": {"agree": 2, "disagree": 0}, "on_each_pair's_order": {"agree": 1, "disagree": 0}, "mean_difference": 0.66, "mean_absolute_difference_as_percent_of_the_mean_size": 13.9, "mean_absolute_difference_in_changes_between_members_as_percent_of_their_mean_size": 33.3}, "TASK against HSE06": {"on_each_member's_sign": {"agree": 2, "disagree": 0}, "on_each_pair's_order": {"agree": 0, "disagree": 1}, "mean_difference": -0.455, "mean_absolute_difference_as_percent_of_the_mean_size": 9.6, "mean_absolute_difference_in_changes_between_members_as_percent_of_their_mean_size": 316.7}, "r²SCAN against HSE06": {"on_each_member's_sign": {"agree": 2, "disagree": 0}, "on_each_pair's_order": {"agree": 1, "disagree": 0}, "mean_difference": -0.895, "mean_absolute_difference_as_percent_of_the_mean_size": 18.8, "mean_absolute_difference_in_changes_between_members_as_percent_of_their_mean_size": 16.7}}}, {"quantity": "the level +2/0, in eV over the valence edge that each member names", "methods_and_checks": ["Plane-wave PAW DFT, with waves that fade out about a cutoff of 510 eV and end at 561, the one k-point (¼, ¼, ¼) and 0.01 eV of Gaussian smearing. The meta-GGA r²SCAN and the screened hybrid HSE06 each relaxed all the atoms, at a fixed lattice. Each cell is a periodic stack of 200 to 350 atoms or so, and a charge's images are corrected for in a model of layered dielectrics. Each charge has the lowest form that a search found near that site with the charge kept at the defect. Where a level lies outside the stack's gap, one of its charges is only metastable, and may lie several eV over a form that gives its carrier to the bands. A layer's band edges are calculated apart, in the same functional on a k-mesh, and lined up by the potential at its inner atoms. They are the bulk material's, and lack a thin layer's confinement, though a monolayer's are those of the lone sheet. A crystal's have r²SCAN's shift from spin–orbit coupling, which nothing else has, and a glass's lie in the tails of its bands. Against 10 measured levels of dangling bonds at Si and SiC under SiO₂, HSE06 was 0.58 eV off on average (28% of the gap). That failed our check, as it did no better between like cases than predicting no change. On Si its +1/0 levels were on average 0.31 eV too low (28%), and its 0/−1 levels 0.13 eV too high (12%). On SiC those of a C adatom over a second-layer C, which may not be the measured centre, were 2.01 eV too high (62%). Against 46 measured levels of main-group defects in bulk crystals, placed in the middle of such stacks' channels, HSE06 gave a value for 43, and was 0.13 eV off on average (7% of the gap). That missed our marks, but beat predicting no change between like cases. Against 24 measured levels of transition metals placed likewise, HSE06 was 0.18 eV off on average (13% of the gap). That passed our check. Against 9 measured levels in insulators, which are less surely assigned, HSE06 gave a value for 7, and was 0.54 eV off on average (8% of the insulator's calculated gap), mostly too low. That missed our marks, but beat predicting no change between like cases. Against 36 measured valence offsets at insulators, HSE06 was 0.73 eV off on average (36% of their size), mostly too low. That missed our marks, but beat predicting no change between like cases. HSE06's isotropic hyperfine couplings were a median of 22% from 9 measured ones. That missed our marks, but beat predicting no change between like cases. No vacancy was annealed. An ionic glass can close up around an ionised one, so charge +2 may reach lower forms, which would raise its levels. In two bulk cells of amorphous IGZO, anneals gained 0.5 to 0.9 eV, though much of that may have been the glass's own ageing."], "members": [{"member": "0%: a vacancy of O, 3.0 Å into the amorphous Al₂O₃ from interface 1, amorphous HfO₂ under amorphous Al₂O₃ (at O107, which was bonded to three Al), from the valence edge of amorphous HfO₂", "note": "A cell of twice the area moves HSE06's energy of charge +1 by -0.20 eV, so the values aren't converged to better than that.", "HSE06": 4.31, "HISS": 5.05, "TASK": 3.91, "r²SCAN": 3.51}, {"member": "100%: a vacancy of O, 3.0 Å into the amorphous Al₂O₃ from interface 1, amorphous ZrO₂ under amorphous Al₂O₃ (at O107, which was bonded to three Al), from the valence edge of amorphous ZrO₂", "note": "In a cell of twice the area, charge +2 relaxed to other bonds, which is part of its change there.", "HSE06": 4.34, "HISS": 5.07, "TASK": 3.86, "r²SCAN": 3.55}], "agreement": {"margin": 0.05, "HISS against HSE06": {"on_each_member's_sign": {"agree": 2, "disagree": 0}, "on_each_pair's_order": {"agree": 0, "disagree": 0, "too_close_to_tell": 1}, "mean_difference": 0.735, "mean_absolute_difference_as_percent_of_the_mean_size": 17.0, "mean_absolute_difference_in_changes_between_members_as_percent_of_their_mean_size": null}, "TASK against HSE06": {"on_each_member's_sign": {"agree": 2, "disagree": 0}, "on_each_pair's_order": {"agree": 0, "disagree": 0, "too_close_to_tell": 1}, "mean_absolute_difference_as_percent_of_the_mean_size": 10.2, "mean_absolute_difference_in_changes_between_members_as_percent_of_their_mean_size": null}, "r²SCAN against HSE06": {"on_each_member's_sign": {"agree": 2, "disagree": 0}, "on_each_pair's_order": {"agree": 0, "disagree": 0, "too_close_to_tell": 1}, "mean_difference": -0.795, "mean_absolute_difference_as_percent_of_the_mean_size": 18.4, "mean_absolute_difference_in_changes_between_members_as_percent_of_their_mean_size": null}}}, {"quantity": "the level +1/0, in eV over the valence edge that each member names", "methods_and_checks": ["Plane-wave PAW DFT, with waves that fade out about a cutoff of 510 eV and end at 561, the one k-point (¼, ¼, ¼) and 0.01 eV of Gaussian smearing. The meta-GGA r²SCAN and the screened hybrid HSE06 each relaxed all the atoms, at a fixed lattice. Each cell is a periodic stack of 200 to 350 atoms or so, and a charge's images are corrected for in a model of layered dielectrics. Each charge has the lowest form that a search found near that site with the charge kept at the defect. Where a level lies outside the stack's gap, one of its charges is only metastable, and may lie several eV over a form that gives its carrier to the bands. A layer's band edges are calculated apart, in the same functional on a k-mesh, and lined up by the potential at its inner atoms. They are the bulk material's, and lack a thin layer's confinement, though a monolayer's are those of the lone sheet. A crystal's have r²SCAN's shift from spin–orbit coupling, which nothing else has, and a glass's lie in the tails of its bands. Against 10 measured levels of dangling bonds at Si and SiC under SiO₂, HSE06 was 0.58 eV off on average (28% of the gap). That failed our check, as it did no better between like cases than predicting no change. On Si its +1/0 levels were on average 0.31 eV too low (28%), and its 0/−1 levels 0.13 eV too high (12%). On SiC those of a C adatom over a second-layer C, which may not be the measured centre, were 2.01 eV too high (62%). Against 46 measured levels of main-group defects in bulk crystals, placed in the middle of such stacks' channels, HSE06 gave a value for 43, and was 0.13 eV off on average (7% of the gap). That missed our marks, but beat predicting no change between like cases. Against 24 measured levels of transition metals placed likewise, HSE06 was 0.18 eV off on average (13% of the gap). That passed our check. Against 9 measured levels in insulators, which are less surely assigned, HSE06 gave a value for 7, and was 0.54 eV off on average (8% of the insulator's calculated gap), mostly too low. That missed our marks, but beat predicting no change between like cases. Against 36 measured valence offsets at insulators, HSE06 was 0.73 eV off on average (36% of their size), mostly too low. That missed our marks, but beat predicting no change between like cases. HSE06's isotropic hyperfine couplings were a median of 22% from 9 measured ones. That missed our marks, but beat predicting no change between like cases. No vacancy was annealed. An ionic glass can close up around an ionised one, so charge +2 may reach lower forms, which would raise its levels. In two bulk cells of amorphous IGZO, anneals gained 0.5 to 0.9 eV, though much of that may have been the glass's own ageing."], "members": [{"member": "0%: a vacancy of O, 3.0 Å into the amorphous Al₂O₃ from interface 1, amorphous HfO₂ under amorphous Al₂O₃ (at O107, which was bonded to three Al), from the valence edge of amorphous HfO₂", "note": "In HSE06 these two charges are never the lowest together. A cell of twice the area moves HSE06's energy of charge +1 by -0.20 eV, so the values aren't converged to better than that.", "HSE06": 3.9, "HISS": 4.72, "TASK": 3.45, "r²SCAN": 3.19}, {"member": "100%: a vacancy of O, 3.0 Å into the amorphous Al₂O₃ from interface 1, amorphous ZrO₂ under amorphous Al₂O₃ (at O107, which was bonded to three Al), from the valence edge of amorphous ZrO₂", "note": "In HSE06 these two charges are never the lowest together. In a cell of twice the area, charge +2 relaxed to other bonds, which is part of its change there.", "HSE06": 3.88, "HISS": 4.69, "TASK": 3.48, "r²SCAN": 3.21}], "agreement": {"margin": 0.05, "HISS against HSE06": {"on_each_member's_sign": {"agree": 2, "disagree": 0}, "on_each_pair's_order": {"agree": 0, "disagree": 0, "too_close_to_tell": 1}, "mean_difference": 0.815, "mean_absolute_difference_as_percent_of_the_mean_size": 21.0, "mean_absolute_difference_in_changes_between_members_as_percent_of_their_mean_size": null}, "TASK against HSE06": {"on_each_member's_sign": {"agree": 2, "disagree": 0}, "on_each_pair's_order": {"agree": 0, "disagree": 0, "too_close_to_tell": 1}, "mean_difference": -0.425, "mean_absolute_difference_as_percent_of_the_mean_size": 10.9, "mean_absolute_difference_in_changes_between_members_as_percent_of_their_mean_size": null}, "r²SCAN against HSE06": {"on_each_member's_sign": {"agree": 2, "disagree": 0}, "on_each_pair's_order": {"agree": 0, "disagree": 0, "too_close_to_tell": 1}, "mean_difference": -0.69, "mean_absolute_difference_as_percent_of_the_mean_size": 17.7, "mean_absolute_difference_in_changes_between_members_as_percent_of_their_mean_size": null}}}, {"quantity": "the formation energy of charge +2, in eV, with atoms exchanged with their elements and the Fermi level at the valence edge that each member names"}, {"quantity": "the formation energy of charge +1, in eV, with atoms exchanged with their elements and the Fermi level at the valence edge that each member names"}, {"quantity": "the formation energy of charge 0, in eV, with atoms exchanged with their elements"}]}